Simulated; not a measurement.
{"formula": "SrRu2AsP", "space_group": "I4mm", "property": "plasma frequency and Fermi velocity", "method": {"name": "r²SCAN", "program": "The DFT code and BoltzTraP2 26.3.1", "known_error": "In our tests on 28 metals, its plasma frequencies missed the measured ones by 13% in the median and were mostly too high, most of all in the magnets Fe and FeSn, at 1.7 and 2.6 times the measured."}, "notes": ["BoltzTraP2 interpolated the bands from 187 irreducible k-points. The sums over the Fermi surface are at 300 K, without spin–orbit coupling. The plasma frequency is Drude's, unscreened. All electrons are taken to have one mean free path λ, which isn't calculated. Correlations that make electrons heavier are left out."], "values": {"plasma_frequency_eV": 3.59, "rms_fermi_velocity_1e5_m_per_s": 5.38, "resistivity_times_mean_free_path_1e-16_ohm_m2": 21.6, "lowest_plasma_frequency_eV": 3.3, "highest_plasma_frequency_eV": 3.72, "resistivity_times_mean_free_path_along_best_axis_1e-16_ohm_m2": 20.6, "resistivity_times_mean_free_path_along_worst_axis_1e-16_ohm_m2": 23.9}, "structure": {"cell": {"a": 4.09, "c": 11.423}, "sites": [["Sr", "2a", 0, 0, 0], ["Ru", "4b", 0, 0.5, 0.2428], ["As", "2a", 0, 0, 0.3565], ["P", "2a", 0, 0, 0.6501]], "relaxed_in": "r²SCAN", "starting_structure": "a calculated one from the Open Quantum Materials Database"}, "ground_state": {"method": "r²SCAN", "program": "dft", "energy_above_hull_meV_per_atom": 0, "magnetic_order": "none"}, "notes_on_the_results": {"notes": ["The plasma frequency is 3.72 eV in the ab plane and 3.30 along c, with a root mean square of 3.59. On their own k-mesh, these sums have 0.33 states per eV and atom at the Fermi level.", "The resistivity times λ is 20.6 × 10⁻¹⁶ Ω m² in the ab plane and 23.9 along c, with a harmonic mean of 21.6."]}, "run_times": {"this_property": ["r²SCAN single point with band energies, 3 runs (5 atoms, 512 k-points): from 14 s (bands at 87 k-points) to 29 s (bands at 320 k-points) on 4 vCPUs (AMD EPYC), summing to 63 s.", "BoltzTraP2, band interpolation and Boltzmann transport, 2 runs (5 atoms, 6 bands): 8 s (87 irreducible k-points) and 8 s (187 irreducible k-points) on 4 vCPUs (AMD EPYC).", "Together these used 5.3 vCPU-minutes."]}}